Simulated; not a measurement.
{"formula": "TbSF", "space_group": "P4/nmm", "property": "point defect", "of": {"defect": "Tb vacancy"}, "method": {"name": "HSE06 supercell at one k-point, with the atoms held where r²SCAN left them after a search in PBEsol, and corrected for its size", "program": "VASP 6.6.1, with our DFT code for the band gap and the permittivities, our DFT code for the step to the valence-band top, and pydefect 0.10.1 for the correction", "known_error": "This sort of defect wasn't checked systematically, but donors' levels deeper than 0.1 eV were 0.3 eV from measured ones on average, and anion vacancies' 0.5 eV; it binds localised holes less deeply than our study in r²SCAN, by up to 2 eV in the widest gaps. Any check of this hybrid's levels against measurement, here or in the notes, used r²SCAN's step from the supercell's highest filled level to the valence-band top. None was repeated with the hybrid's own step, which is used here. That step is calculated in our DFT code, and is taken to be the same in VASP."}, "notes": ["Charges from +1 to −3 were calculated, in a supercell of 48 atoms whose images lie 10.2 Å apart. There, at one mean-value k-point, away from Γ, VASP relaxed 27 defect structures with PBEsol, and then, with r²SCAN, the best at each charge that the defect held. A relaxation stops, often at its first step in the second functional, once it is predicted to gain under 4 meV more in the first or 8 meV in the second, and that gain is counted. One that runs out of steps may have up to 50 meV left. The size correction (after Kumagai and Oba) uses a static permittivity of 13.9 to 15.7 by axis.", "At a charge of −1 or above, the vacancy's holes can bond the anions around it in many ways. So further starting structures brought those anions together, or moved one towards the empty site. The most promising new structures, if any, were also relaxed in r²SCAN, and count where it finds them clearly lower. A still lower one isn't ruled out. A real Tb ion may take a hole itself, and turn tetravalent, so a state or level that has holes on other atoms may not be real.", "Only the nearest neighbours are listed, so longer bonds may be left out.", "The remaining notes are on the crystal's structure and ground state.", "Tb is calculated as trivalent, with its 4f electrons held in the core, so their moment and levels are left out. Its PAW file is pslibrary's, regenerated with an added f projector that was set by agreement with VASP.", "Tb's filled 4f level can really lie above the anions' bands, and narrow the gap greatly.", "The gap in r²SCAN is typically 20 to 30% too narrow, by our tests."], "caution": "Some of these results are doubtful; see the notes after them.", "values": {"host_band_gap_eV": 2.17, "stable_charges": null, "transition_levels": [{"charges": "+1/-1", "above_valence_band_eV": null, "below_conduction_band_eV": null}, {"charges": "-1/-3", "above_valence_band_eV": 1.16, "below_conduction_band_eV": 1.01}]}, "structure": {"origin_choice": 2, "cell": {"a": 3.791, "c": 6.813}, "sites": [["Tb", "2c", 0.25, 0.25, 0.2265], ["S", "2c", 0.25, 0.25, 0.6459], ["F", "2a", 0.75, 0.25, 0]], "relaxed_in": "r²SCAN", "starting_structure": "a measured one from the Crystallography Open Database"}, "ground_state": {"method": "r²SCAN", "program": "our DFT code", "energy_above_hull_meV_per_atom": 0, "magnetic_order_without_4f_moments": "none"}, "notes_on_the_results": {"notes": ["VASP then ran HSE06 on four of the defect's structures and on the perfect cell, with the atoms held. Those are the states that were stable in r²SCAN or might become so, and the hybrid hasn't tested any other charge. The valence-band top is the perfect cell's highest level, moved by HSE06's own step from its k-point to the true top, and the gap of 2.2 eV is HSE06's by our DFT code. The 4f electrons of Tb are held in the core, so any band edge, level or trapping that they would bring is left out. The step from the perfect cell's highest filled level to the valence-band top is 0.28 eV, by two HSE06 runs in our DFT code on r²SCAN's structures: the perfect supercell at its one k-point, and the crystal's own cell on a k-mesh. Having only one k-point shifts that level, usually downwards through the exact exchange, and counting the step from it cancels that error.", "A hybrid can put a charge's structures and spins in another order than r²SCAN does, and tends to favour bonds between anions. So any other one that r²SCAN had relaxed was to be repeated too, if by r²SCAN's differences of energy it would come within 0.2 eV of being stable in HSE06, within 0.5 eV at a charge that HSE06 hadn't yet run, or within 0.8 eV where it has more such bonds than r²SCAN's choice. None came so near.", "As the Fermi level rises through the gap, the defect's charge seems to go from +1 to −1, then −3. (+1/−1) isn't settled: at a charge of 0, its hole might trap itself in so polar a crystal, and no distortion that would trap it was calculated. Whatever that state's energy, the charges +1 and −1 cross 0.93 eV above the valence-band top and 1.25 eV below the conduction-band bottom, so the acceptor level is at least that deep. The charge of +1 may not be stable at all, since the state at a charge of 0 may lie lower. (−1/−3) lies 1.16 eV above the valence-band top and 1.01 eV below the conduction-band bottom. It takes more than one electron at once (negative U), and there the charge −2 lies 0.40 eV higher.", "Counting from the valence-band top, the study from r²SCAN's energies, in the same gap, has (+1/−1) unsettled at 0.92 eV; (−1/−2) at 1.01 eV; (−2/−3) at 1.16 eV. That study's energy at a charge of −2 isn't plain r²SCAN's, whose self-interaction tends to spread a carrier. The trapped hole's energy is taken from its orbital, as calculated in the same structure without that carrier.", "At a charge of −3, its 4 nearest F (at first 2.44 Å away) move about 0.2 Å outwards, and its 5 nearest S (at first 2.82 to 2.86 Å away) move about 0.05 Å outwards. At a charge of −1, its 4 nearest F (at first 2.44 Å away) move about 0.15 Å outwards, and its 5 nearest S (at first 2.82 to 2.86 Å away) move by up to 0.1 Å outwards and 0.6 Å inwards, and two S have formed a bond of 2.08 Å. At a charge of +1, one S atom nearby moves 2.2 Å towards the site, and then has 2 S at 2.05 to 2.09 Å.", "With self-interaction taken out, the study in r²SCAN traps a hole 1.16 eV from the valence-band top, at a charge of −2. Methods can differ by half an eV or more on such a carrier, even on one structure."]}, "run_times": {"this_property": ["Our DFT code, r²SCAN single point (6 atoms, 100 k-points): 4 s on 4 vCPUs (AMD EPYC).", "Our DFT code, HSE06 single point (6 atoms, 108 k-points): 9 s on 16 vCPUs (AMD EPYC).", "Our DFT code, r²SCAN single point with band energies (6 atoms, 216 k-points, bands at 4 k-points): 4 s on 4 vCPUs (AMD EPYC).", "Our DFT code, r²SCAN DFPT Γ-point phonons, permittivity and Born charges with their ground state (6 atoms, 150 k-points, 600-point k-mesh for the field's response in a reduced basis, 1,568-point k-mesh for the sum of the electric susceptibility): 98 s on 4 vCPUs (AMD EPYC).", "pydefect, finite-size charge corrections, 41 runs: 2 to 4 s each on 4 vCPUs, summing to 1.7 min.", "Our DFT code, HSE06 single point of the perfect supercell for the step to the valence-band top (48 atoms, 1 k-point): 25 s on 16 vCPUs (Intel Xeon).", "Our DFT code, HSE06 single point with band edges for the step to the valence-band top (6 atoms, 196 k-points): 19 s on 16 vCPUs (Intel Xeon).", "Its runs, timed or not, include those on the perfect crystal, and the semilocal search for the defect's structures."]}}